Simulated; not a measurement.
{"formula": "Na4PbO4", "space_group": "P-1", "property": "point defect", "of": {"defect": "Na on Pb's site"}, "method": {"name": "r²SCAN supercell at one k-point, searched from several starting structures in PBEsol, corrected for its size, and set against HSE06's band edges", "program": "VASP 6.6.1, with our DFT code for the band edges and the permittivity, and pydefect 0.10.1 for the correction"}, "notes": ["Charges from +3 to −3 were calculated, in a supercell of 54 atoms whose images lie 9.8 Å apart. There, at one mean-value k-point, away from Γ, VASP relaxed 30 defect structures with PBEsol, and then, with r²SCAN, the best at each charge that the defect held. A relaxation stops, often at its first step in the second functional, once it is predicted to gain under 4 meV more in the first or 8 meV in the second, and that gain is counted. One that runs out of steps may have up to 50 meV left. The size correction (after Kumagai and Oba) uses a static permittivity of 6.7 to 8.5 by axis.", "Each charge's spin was chosen at a k-point that splits degenerate levels, and in PBEsol unless another came close there, so a higher one may be the true one. This Na has no valence electron left to give once the defect's charge is −3, so at −1 the further holes are on the host's atoms. Only the nearest neighbours are listed, so longer bonds may be left out.", "The remaining notes are on the crystal's structure and ground state.", "The gap in r²SCAN is typically 20 to 30% too narrow, by our tests."], "caution": "Some of these results are doubtful; see the notes after them.", "values": {"stable_charges": null, "transition_levels": null, "formation_energy_with_fermi_level_at_valence_band_top_eV": null, "formation_energy_with_fermi_level_in_mid_gap_eV": null}, "structure": {"cell": {"a": 5.931, "b": 5.936, "c": 8.965, "alpha": 70.93, "beta": 82.49, "gamma": 68.76}, "sites": [["Na", "2i", 0.2214, 0.1121, 0.2054], ["Na", "2i", 0.2357, 0.9808, 0.5677], ["Na", "2i", 0.2461, 0.564, 0.4086], ["Na", "2i", 0.2518, 0.7481, 0.9949], ["Pb", "2i", 0.225, 0.3389, 0.7709], ["O", "2i", 0.0107, 0.1155, 0.8041], ["O", "2i", 0.0147, 0.685, 0.6225], ["O", "2i", 0.3419, 0.348, 0.9734], ["O", "2i", 0.4915, 0.1996, 0.6146]], "relaxed_in": "r²SCAN", "starting_structure": "a calculated one from the Materials Project"}, "ground_state": {"method": "r²SCAN", "program": "our DFT code", "energy_above_hull_meV_per_atom": 22, "magnetic_order": "none"}, "notes_on_the_results": {"notes": ["The band edges are HSE06's, by our DFT code, 2.8 eV apart. Aligned by the mean electrostatic potential, HSE06's valence-band top lies 0.70 eV below r²SCAN's, and its conduction-band bottom 0.30 eV above r²SCAN's, whose gap is 1.82 eV with the supercell's settings. These values leave out spin–orbit coupling, which hardly changes the ground state's gap. Unless it is said below, a deep level stays put while those edges move, so its depth changes by that edge's shift.", "The defect's levels aren't settled, since at a charge of +3 a run didn't finish or didn't settle.", "The study goes on without counting those runs of the defect, so none of the numbers below is settled. That leaves no calculated state at a charge of +3, though one there may be stable. It may lie far lower, so any formation energy below may be far too high, and any charge beyond those that were calculated is a guess. As the Fermi level rises through the gap, the defect's charge goes from +2 to 0, then −1, then −2. (+2/0) lies 1.09 eV above the valence-band top and 1.72 eV below the conduction-band bottom. It takes more than one electron at once (negative U), and there the charge +1 lies 0.42 eV higher. (0/−1) lies 2.60 eV above the valence-band top and 0.22 eV below the conduction-band bottom. (−1/−2) lies 2.75 eV above the valence-band top and 0.06 eV below the conduction-band bottom.", "At a charge of −2, with one unpaired electron and 94% of the atoms' spin on four O, it has 4 O at 2.19 to 2.27 Å, where Pb had 4 O at 2.05 to 2.09 Å. At a charge of −1, it has 4 O at 2.07 to 2.28 Å, where Pb had 4 O at 2.05 to 2.09 Å, and lies 0.4 Å off the site, and one O atom has moved 1.9 Å off its site, and two O have formed a bond of 1.52 Å. At a charge of 0, with one unpaired electron and 95% of the atoms' spin on four O, it has 4 O at 2.12 to 2.23 Å, where Pb had 4 O at 2.05 to 2.09 Å, and lies 0.5 Å off the site, and one O atom has moved 2.2 Å off its site, and two O have formed a bond of 1.42 Å. At a charge of +2, with three unpaired electrons and 91% of the atoms' spin on four O, it has 4 O at 2.18 to 2.21 Å, where Pb had 4 O at 2.05 to 2.09 Å, and lies 0.8 Å off the site, and one O atom has moved 2.3 Å off its site, and two O have formed a bond of 1.36 Å.", "Formation energy, not settled: 2.59 eV with the Fermi level in mid-gap (0.40 eV at the valence-band top and 2.31 eV at the conduction-band bottom), under the conditions of growth that favour the defect most, with chemical potentials, counted from the elements at 0 K, of −1.51 eV for Na and −2.65 eV for Pb, in equilibrium with O₂ gas at 1000 K and 1 bar, solid Na₂PbO₃ from the Materials Project and solid Na₆PbO₅ from the Materials Project. Under the conditions that favour it least, it costs 0.91 eV more. These energies put the crystal 22 meV per atom above its competing phases of other formulas, which is within the functional's error, so it is taken as level with them, which narrows the chemical potentials' range or fixes them.", "At a charge of +1 the defect can capture an electron from the conduction-band bottom, which frees 2.14 eV. Its luminescence isn't settled, since its levels aren't, so these numbers are only for information. The atoms then move, by 1.2 amu^½ Å in mass-weighted distance, and give 0.46 eV to phonons, so the emission peaks at 1.68 eV. Of that relaxation, 0.33 eV is the correction for the cell's size, mostly for the ions' polarisation beyond it. The motion and its forces are only those within the cell. By the forces that set off that motion, the phonons' mean energy is 48 meV, and so the Huang–Rhys factor is 9.5. That makes the band 0.35 eV wide at half its height in the cold, and 0.41 eV at 300 K. The two states' parabolas cross 1.5 eV up, which is the classical barrier to capture without light. Any error in HSE06's gap passes into these energies. This capture is at the level (+1/0), 0.68 eV above the valence-band top and 2.14 eV below the conduction-band bottom. That isn't among the levels above, since the state at a charge of +1 misses being stable by 0.42 eV where it comes nearest. In that state, it has 4 O at 2.13 to 2.22 Å, where Pb had 4 O at 2.05 to 2.09 Å, and lies 0.6 Å off the site, and one O atom has moved 2.2 Å off its site, and two O have formed a bond of 1.39 Å.", "That near the conduction-band bottom, and at so high a charge, (−1/−2) may not lie in the gap at all, given the error of the correction for the cell's size. Not every starting structure settled in the search for a distortion that traps a hole at a charge of −1, so a lower state at a charge of 0 may have been missed.", "These further numbers aren't settled. At a charge of 0 the search for a trapped hole found one that is bound by 2.83 eV, but its level reached the gap's other edge, where this method can't follow it.", "The remaining notes are on the crystal's structure and ground state.", "Learned potentials relaxed some other structures of this formula and put them higher, and DFT didn't calculate them, so one may still be lower."], "on_the_method": {"known_error": "This sort of defect wasn't checked systematically, but donors' levels deeper than 0.1 eV were 0.4 eV from measured ones on average, and anion vacancies' 0.6 eV; formation energies were 0.5 eV off for Schottky and Frenkel pairs, nearly all in halides, and a like calculation of neutral oxygen vacancies was 0.8 eV off."}}, "run_times": {"this_property": ["Our DFT code, r²SCAN single point (18 atoms, 32 k-points): 19 s on 4 vCPUs (AMD EPYC).", "Our DFT code, HSE06 single point (18 atoms, 32 k-points): 1.8 min on 16 vCPUs (AMD EPYC).", "Our DFT code, r²SCAN single point with band energies (18 atoms, 75 k-points, bands at 4 k-points): 8 s on 16 vCPUs (AMD EPYC).", "Our DFT code, r²SCAN DFPT Γ-point phonons, permittivity and Born charges with their ground state (18 atoms, 60 k-points, further k-points of its own for the field's response): 94 s on 16 vCPUs (AMD EPYC).", "pydefect, finite-size charge corrections, 42 runs: 2 to 3 s each on 4 vCPUs, summing to 1.8 min.", "Its runs, timed or not, include those on the perfect crystal, and any on an element, but not those behind its hull of competing phases."]}}